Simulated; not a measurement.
{"material": "amorphous SiO₂/largely crystalline HfO₂ with an oxide layer of 50% B and 50% Sc, at 10.9×10¹⁴ cations/cm²", "family": "thinner and thicker dipole layers between amorphous silica and largely crystalline hafnia", "design": {"dopant": "Sc", "codopant": "B", "share": 50, "cations": 12}, "added_cations_1e14_per_cm2": {"B": 5.44, "Sc": 5.44}, "method": "Learned potentials made this structure. NEP89 quenched the two films, and PET-MAD relaxed them, and then, with every mass set to 25 u, melted the middle of the stack at 5000 K, held it at 3200 K for 4.5 ps, cooled it to 1400 K in 9 ps and then to 100 K, and relaxed it. r²SCAN at 500 eV (PAW, Γ point, dipole correction) then relaxed it for up to 12 steps, towards 0.12 eV/Å. Atoms tagged 0 stayed where the potentials put them, and those tagged 2 moved as one body. The undoped stacks' and crystalline oxides' values were calculated beforehand in the DFT code, with the same PAW files. A threshold shift is the vacuum step of a blank, which is the same stack with a layer of HfO₂, less this stack's. The blank's layer has as many cations as this one. What HSE06 adds to the blank is taken from a blank with eight. No cell was tested for whether bonds still join the silica to the hafnia.", "check_against_measurements": "At this dose the method failed its check. With La, Al and Y, mean shifts from the blank were 0.37 V off, where predicting no shift gives 0.29, though the three came out in the measured order. From the stack with no layer, which wasn't the check's zero, they were 0.20 V off. The measured values were interpolated or scaled from other doses, and the other elements and quantities are unchecked at this one. No measured shift was compared for B. Measured with Sc alone, in other stacks: −0.05 V for a whole film of its oxide, with fixed charge taken out (Adachi et al., ECS Transactions 11(4), 157, 2007).", "limits": "There is no silicon channel, gate metal or fixed charge, and the layer was put at the interface by hand. The potentials have no explicit long-range electrostatics. PET-MAD's energies favour large dipoles more than r²SCAN's do, so it probably exaggerates differences between layers. The slab's free faces can set its gap. The melt's height is fixed by an assumed volume for each oxide, which the added thickness mostly repeats.", "note": "This is one small glass. Its step scatters from glass to glass by 0.6 to 1.2 V, depending on the layer, so only the mean of many is a prediction. A state's shares are as the DFT code divides it among the atoms, and another division would give other shares.", "zero_of_the_shifts": "The blank only adds HfO₂ to HfO₂, which should shift nothing, yet its vacuum step lies 0.41 ± 0.05 V from that of the stack with no layer, for an unknown cause. So the zero of these shifts is unsure by about that much, and those from the blank were mostly more negative than the measured ones. This layer's mean shift is negative from the blank and positive from the stack with no layer, so the calculation doesn't show which way it moves a threshold.", "threshold_shift_of_all_cells_V": {"mean": -0.246, "standard_error": 0.081, "cells": 127, "mean_from_the_stack_with_no_layer": 0.161}, "r2SCAN": {"vacuum_step_hafnia_less_silica_eV": -1.48, "slab_gap_eV": 4.154, "highest_filled_state_shares": {"O": 0.94, "Si": 0.01, "Hf": 0.01, "B": 0.03, "Sc": 0.01}, "lowest_empty_state_shares": {"O": 0.4, "Si": 0.0, "Hf": 0.6, "B": 0.0, "Sc": 0.01}, "threshold_shift_V": 0.468, "largest_force_left_eV_per_angstrom": 0.112, "dopants": {"B": {"effective_coordination_number": 3.07, "oxygen_bond_angstrom": 1.382, "share_of_its_oxygens_on_Si": 0.35, "share_of_its_oxygens_on_Hf": 0.53}, "Sc": {"effective_coordination_number": 4.37, "oxygen_bond_angstrom": 2.029, "share_of_its_oxygens_on_Si": 0.29, "share_of_its_oxygens_on_Hf": 0.62}}, "Si_O_Si_bridges": 41, "oxygens_on_one_Si": 14, "O_O_bonds": 0}, "structure_from_the_learned_potentials": {"cell_angstrom": [10.5, 10.5, 30.0], "elements": "O O Si O O O O O O Si Si O Si Si Si O O O Si O O O Si O O O Si Si O O Si O O O Si O Si O O Si O O O O O Si O Si O Si Si O O Si Si Si O O O O O Si O O O O Si Si O O O O Hf O O Hf Hf O O Hf O O O Hf O O O O O O O O O Hf O O O Hf Hf O O Hf O Hf O O Hf O Hf O Hf O O O Hf O Hf Hf O O O O O Hf Hf O Hf Hf Hf Hf O O O O O O Hf O O O O Hf O O O B O O B O Sc O O O O Sc O Sc O O B Sc O O O O Sc B O O Sc B O B", "tags": "011110111000001011111011111000010110111000100010011000110110111011010101211221211111222112112222112221111222212121111222221121121111112211222222111111111111111111111111111111", "positions_angstrom": [[4.499, 5.243, 8.192], [2.193, 2.689, 9.609], [5.471, 3.745, 11.673], [5.488, 3.907, 17.16], [2.463, 7.362, 10.794], [5.368, 9.921, 8.021], [9.69, 3.935, 13.778], [10.289, 10.242, 10.437], [0.13, 6.056, 10.294], [0.792, 3.009, 8.842], [7.914, 2.068, 6.568], [8.447, 5.785, 8.701], [2.76, 0.124, 5.827], [0.438, 2.083, 6.057], [8.984, 6.297, 10.193], [2.792, 8.955, 5.414], [1.872, 4.841, 14.806], [8.784, 7.956, 10.429], [1.126, 6.735, 11.395], [9.555, 6.608, 16.102], [10.308, 1.51, 12.411], [0.823, 3.657, 5.673], [3.84, 8.161, 10.761], [5.914, 1.104, 10.018], [9.259, 9.662, 12.755], [8.218, 1.02, 10.977], [2.819, 3.383, 10.919], [3.788, 9.513, 8.215], [1.086, 4.467, 8.123], [6.609, 2.054, 5.563], [2.963, 7.455, 6.245], [4.865, 7.06, 10.126], [4.731, 3.863, 5.937], [6.751, 2.777, 12.034], [4.58, 5.51, 9.76], [4.02, 1.155, 5.409], [5.524, 4.735, 14.541], [0.373, 8.034, 11.938], [4.421, 8.656, 12.184], [8.201, 5.135, 7.244], [9.337, 1.757, 5.815], [6.716, 5.608, 6.675], [2.155, 1.616, 14.699], [8.079, 3.522, 7.272], [2.84, 0.066, 7.447], [6.01, 0.874, 8.437], [5.793, 4.587, 10.338], [5.057, 2.26, 6.095], [9.622, 5.495, 6.474], [9.804, 1.251, 10.863], [6.708, 1.222, 11.414], [3.342, 8.028, 7.722], [1.396, 0.926, 5.367], [5.08, 5.308, 6.662], [10.3, 0.209, 13.462], [0.508, 7.216, 16.02], [7.493, 1.018, 7.758], [1.812, 3.235, 12.114], [5.391, 4.789, 12.899], [1.676, 6.366, 6.262], [3.246, 4.908, 10.483], [4.962, 9.764, 13.226], [10.123, 2.531, 9.904], [4.261, 6.503, 5.864], [3.616, 9.467, 9.826], [8.316, 5.525, 11.425], [0.707, 5.04, 6.611], [9.726, 8.955, 11.324], [0.707, 1.94, 7.639], [3.722, 0.124, 13.806], [5.08, 1.998, 7.708], [6.055, 0.237, 12.498], [9.052, 4.71, 23.094], [5.537, 10.469, 21.092], [7.098, 5.078, 14.769], [3.8, 2.124, 24.199], [7.3, 2.124, 24.201], [3.766, 2.534, 19.771], [5.549, 6.073, 24.574], [3.129, 5.234, 16.627], [2.023, 10.44, 20.863], [7.321, 4.451, 19.321], [0.061, 7.587, 18.795], [1.699, 8.701, 18.249], [0.296, 8.847, 22.818], [9.053, 3.268, 24.623], [3.8, 8.846, 22.815], [0.69, 2.433, 19.49], [8.655, 4.083, 17.165], [3.804, 6.124, 22.616], [5.572, 7.316, 20.355], [2.226, 7.551, 20.053], [7.294, 8.845, 22.816], [9.044, 9.959, 23.101], [7.298, 6.126, 22.616], [9.045, 0.824, 24.573], [2.081, 5.021, 20.962], [0.314, 6.355, 20.413], [5.548, 9.962, 23.104], [7.304, 3.596, 22.807], [2.049, 3.266, 24.617], [0.143, 0.819, 20.472], [7.198, 9.938, 19.161], [8.827, 8.654, 19.056], [9.215, 4.914, 20.92], [0.3, 6.127, 22.614], [5.552, 4.712, 23.092], [5.549, 0.828, 24.58], [0.297, 7.369, 24.204], [9.004, 10.088, 20.976], [3.798, 7.37, 24.204], [3.608, 8.202, 17.602], [9.044, 8.514, 24.628], [4.452, 5.7, 15.251], [7.28, 6.221, 20.399], [3.768, 5.209, 18.751], [7.35, 0.817, 20.579], [0.298, 2.123, 24.198], [2.048, 6.07, 24.57], [3.802, 3.594, 22.806], [2.048, 0.824, 24.571], [0.296, 0.876, 22.614], [2.503, 3.421, 17.195], [9.314, 3.665, 19.229], [7.295, 7.37, 24.205], [0.374, 4.93, 18.965], [5.441, 3.701, 19.152], [2.048, 9.958, 23.099], [6.835, 0.488, 17.459], [3.847, 6.398, 20.487], [5.541, 9.395, 16.842], [8.918, 2.112, 20.514], [6.411, 1.877, 19.091], [10.488, 10.068, 18.888], [3.806, 0.876, 22.617], [2.048, 8.513, 24.627], [3.836, 0.656, 20.389], [5.4, 4.813, 20.931], [7.296, 0.876, 22.617], [0.3, 3.596, 22.804], [5.545, 8.517, 24.633], [2.052, 4.71, 23.092], [9.048, 6.072, 24.572], [5.551, 3.27, 24.619], [5.695, 9.071, 14.476], [5.682, 2.785, 16.238], [0.587, 8.779, 16.471], [7.196, 2.3, 16.275], [4.471, 9.204, 17.755], [8.419, 9.784, 17.033], [8.09, 4.467, 13.046], [1.39, 10.239, 13.417], [1.471, 5.756, 12.64], [4.236, 2.741, 11.446], [1.705, 6.596, 16.996], [0.941, 3.18, 13.788], [7.756, 6.995, 18.507], [7.812, 6.035, 16.612], [8.993, 1.849, 17.667], [8.942, 7.442, 20.724], [1.5, 5.908, 13.997], [3.02, 1.573, 16.563], [5.059, 1.54, 16.675], [5.269, 3.17, 14.931], [1.115, 7.098, 14.518], [6.572, 7.433, 15.966], [2.095, 3.806, 19.282], [2.409, 0.48, 13.941], [4.305, 10.177, 18.7], [1.92, 0.218, 17.398], [10.195, 0.183, 16.799], [5.947, 8.532, 15.706], [9.941, 0.746, 14.91], [8.307, 2.807, 16.931]]}, "structure_after_r2SCAN": {"cell_angstrom": [10.5, 10.5, 30.0], "elements": "O O Si O O O O O O Si Si O Si Si Si O O O Si O O O Si O O O Si Si O O Si O O O Si O Si O O Si O O O O O Si O Si O Si Si O O Si Si Si O O O O O Si O O O O Si Si O O O O Hf O O Hf Hf O O Hf O O O Hf O O O O O O O O O Hf O O O Hf Hf O O Hf O Hf O O Hf O Hf O Hf O O O Hf O Hf Hf O O O O O Hf Hf O Hf Hf Hf Hf O O O O O O Hf O O O O Hf O O O B O O B O Sc O O O O Sc O Sc O O B Sc O O O O Sc B O O Sc B O B", "tags": "011110111000001011111011111000010110111000100010011000110110111011010101211221211111222112112222112221111222212121111222221121121111112211222222111111111111111111111111111111", "positions_angstrom": [[4.499, 5.243, 8.192], [2.152, 2.659, 9.644], [5.317, 3.789, 11.682], [4.724, 3.926, 17.054], [2.451, 7.372, 10.686], [5.368, 9.921, 8.021], [9.44, 3.916, 13.726], [10.12, 10.342, 10.316], [0.072, 6.116, 10.264], [0.792, 3.009, 8.842], [7.914, 2.068, 6.568], [8.447, 5.785, 8.701], [2.76, 0.124, 5.827], [0.438, 2.083, 6.057], [8.933, 6.34, 10.176], [2.792, 8.955, 5.414], [1.53, 4.894, 14.732], [8.716, 7.998, 10.357], [1.086, 6.843, 11.305], [9.107, 6.585, 15.974], [10.333, 1.501, 12.364], [0.823, 3.657, 5.673], [3.83, 8.17, 10.744], [5.904, 1.161, 10.012], [9.152, 9.679, 12.653], [8.156, 1.216, 11.079], [2.722, 3.428, 10.94], [3.788, 9.513, 8.215], [1.086, 4.467, 8.123], [6.609, 2.054, 5.563], [2.963, 7.455, 6.245], [4.862, 7.06, 10.135], [4.731, 3.863, 5.937], [6.594, 2.861, 12.117], [4.548, 5.516, 9.754], [4.02, 1.155, 5.409], [5.134, 4.853, 14.452], [0.389, 8.206, 11.753], [4.36, 8.669, 12.185], [8.201, 5.135, 7.244], [9.337, 1.757, 5.815], [6.716, 5.608, 6.675], [1.939, 1.638, 14.671], [8.079, 3.522, 7.272], [2.84, 0.066, 7.447], [6.01, 0.874, 8.437], [5.733, 4.561, 10.333], [5.057, 2.26, 6.095], [9.622, 5.495, 6.474], [9.73, 1.343, 10.835], [6.624, 1.324, 11.445], [3.342, 8.028, 7.722], [1.396, 0.926, 5.367], [5.08, 5.308, 6.662], [10.162, 0.207, 13.422], [0.062, 7.203, 15.945], [7.493, 1.018, 7.758], [1.674, 3.394, 12.106], [5.132, 4.929, 12.808], [1.676, 6.366, 6.262], [3.198, 4.92, 10.45], [4.802, 9.877, 13.167], [10.077, 2.608, 9.877], [4.261, 6.503, 5.864], [3.625, 9.49, 9.824], [8.241, 5.616, 11.425], [0.707, 5.04, 6.611], [9.646, 9.033, 11.207], [0.707, 1.94, 7.639], [3.525, 0.271, 13.572], [5.08, 1.998, 7.708], [5.953, 0.301, 12.477], [8.394, 4.778, 23.002], [4.883, 10.502, 20.982], [6.712, 5.123, 14.766], [3.143, 2.191, 24.108], [6.643, 2.192, 24.11], [3.123, 2.601, 19.691], [4.892, 6.14, 24.482], [2.702, 5.212, 16.513], [1.378, 10.492, 20.748], [6.675, 4.507, 19.218], [-0.552, 7.648, 18.743], [1.09, 8.773, 18.207], [-0.361, 8.914, 22.726], [8.396, 3.336, 24.532], [3.142, 8.914, 22.723], [0.065, 2.508, 19.443], [8.091, 4.17, 17.123], [3.147, 6.192, 22.524], [4.949, 7.366, 20.273], [1.579, 7.602, 20.035], [6.637, 8.912, 22.724], [8.387, 10.026, 23.009], [6.641, 6.194, 22.524], [8.388, 0.892, 24.482], [1.442, 5.077, 20.872], [-0.292, 6.407, 20.34], [4.89, 10.03, 23.012], [6.647, 3.664, 22.716], [1.392, 3.333, 24.525], [-0.507, 0.875, 20.37], [6.642, 10.028, 19.009], [8.226, 8.692, 19.083], [8.553, 4.967, 20.838], [-0.357, 6.194, 22.522], [4.895, 4.78, 23.001], [4.891, 0.895, 24.488], [-0.36, 7.437, 24.112], [8.354, 10.137, 20.897], [3.141, 7.438, 24.112], [3.044, 8.299, 17.706], [8.387, 8.582, 24.536], [4.044, 5.798, 15.16], [6.642, 6.26, 20.316], [3.174, 5.257, 18.686], [6.69, 0.861, 20.466], [-0.359, 2.19, 24.106], [1.39, 6.138, 24.478], [3.145, 3.662, 22.714], [1.391, 0.891, 24.479], [-0.361, 0.943, 22.523], [1.907, 3.45, 17.116], [8.688, 3.72, 19.164], [6.637, 7.438, 24.113], [-0.272, 5.002, 18.889], [4.801, 3.762, 19.068], [1.39, 10.025, 23.007], [6.267, 0.594, 17.312], [3.218, 6.457, 20.395], [4.968, 9.439, 16.817], [8.271, 2.144, 20.409], [5.772, 1.954, 19.007], [9.803, 10.129, 18.792], [3.149, 0.943, 22.525], [1.391, 8.581, 24.535], [3.188, 0.736, 20.304], [4.76, 4.864, 20.853], [6.638, 0.944, 22.526], [-0.357, 3.663, 22.712], [4.888, 8.585, 24.541], [1.395, 4.777, 23.001], [8.391, 6.14, 24.48], [4.894, 3.338, 24.527], [5.442, 9.288, 14.514], [5.085, 2.852, 16.09], [0.05, 8.769, 16.415], [6.601, 2.448, 16.201], [3.9, 9.317, 17.724], [7.771, 9.912, 16.768], [7.881, 4.622, 13.07], [1.221, 10.188, 13.508], [1.401, 5.912, 12.584], [4.111, 2.751, 11.478], [1.246, 6.586, 16.93], [0.71, 3.174, 13.727], [7.188, 7.045, 18.464], [7.348, 6.132, 16.553], [8.39, 1.914, 17.566], [8.313, 7.498, 20.699], [1.215, 5.986, 13.924], [2.479, 1.574, 16.645], [4.506, 1.577, 16.47], [4.78, 3.293, 14.783], [0.682, 7.122, 14.443], [6.05, 7.484, 15.951], [1.451, 3.893, 19.151], [2.234, 0.519, 13.9], [3.704, 10.412, 18.536], [1.276, 0.245, 17.399], [9.59, 0.192, 16.684], [5.503, 8.629, 15.708], [9.663, 0.819, 14.802], [7.724, 2.905, 16.858]]}, "run_times": ["melt and quench of 2 cells with the learned potential PET-MAD, 64 runs (174 atoms): 3,039 to 5,379 s each on 4 vCPUs (AMD EPYC).", "r²SCAN relaxation, 127 runs (174 atoms): 98 to 826 s each on 16 vCPUs (AMD EPYC, Intel Xeon).", "HSE06 single point, 4 runs (174 atoms): 584 to 919 s each on 16 vCPUs (AMD EPYC, Intel Xeon)."]}